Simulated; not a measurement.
{"title": "Selective deposition: Ru(EtCp)(dmpd) [(2,4-dimethylpentadienyl)(ethylcyclopentadienyl)ruthenium] on a layer of the inhibitor hexyne [3-hexyne] on bare TiN(100)", "layer": {"each_molecule_binds_by": "hexyne → C₆H₉* + ½ H₂", "molecules_in_the_full_cell": 5, "molecules_per_nm2": 2.8, "note": "The layer is taken as given here, whether or not it would form and last at a process's temperature."}, "notation": "A star marks what is bound to the surface, and an inhibitor's group is written as its formula in square brackets.", "series": [{"series": "Selective deposition: Ru(EtCp)(dmpd) [(2,4-dimethylpentadienyl)(ethylcyclopentadienyl)ruthenium] on a layer of hexyne [3-hexyne] on each surface", "what_changes": "the surface"}, {"series": "Selective deposition: each precursor on a layer of hexyne [3-hexyne] on bare TiN(100)", "what_changes": "the precursor"}, {"series": "Selective deposition: Ru(EtCp)(dmpd) [(2,4-dimethylpentadienyl)(ethylcyclopentadienyl)ruthenium] on a layer of each inhibitor on bare TiN(100)", "what_changes": "the inhibitor"}], "method": {"slab": "The slab was cut from the bulk crystal, with 4 atomic layers. The lowest 2 are held at the bulk's places. Its pattern was then repeated in a wider cell. Learned potentials proposed the layer's packing. For this record DFT relaxed all but the 80 held atoms of the slab's 235 (Ti₈₀C₃₀H₄₅N₈₀), in a periodic cell of 13.36 by 13.36 Å at 90° (1.78 nm²) that is 30 Å high. Those atoms and that height are the full layer's.", "dft": "Plane-wave PAW DFT, with a cutoff of 510 eV (around which the plane waves fade out), a 2×2 mesh of k-points shifted from Γ by 0.5 and 0.5 of a step, Gaussian smearing of 0.2 eV and a dipole correction. Each gas is one molecule in a box, at the same cutoff. Structures were converged on r²SCAN+rVV10's own forces, to 0.05 eV/Å, or at worst 0.1, unless a doubt says otherwise, by our optimiser, in which a learned potential only chooses the next point. Each energy is then a single point with a search for lower electronic states, magnetic ones included. The values in optB88-vdW and rev-vdW-DF2 are such single points on r²SCAN+rVV10's structures, and not those methods' own minima or saddles.", "search": "The structures were proposed by the potential PET-MAD (PET-MAD-S 1.6, learned from r²SCAN without spin), with D3(BJ) added. For binding, the whole precursor was dropped on the layer from up to 40 starts, and the lowest were briefly annealed with the layer. A reaction's own start counts as bound too, unless the potential's way in to it has a hump that would hinder it. A lower start behind such a hump is noted, or listed as a reaction if it binds by over 1.8 eV. Each search's energies count from the lowest, in DFT, of a few forms of the layer alone, among them any lower one that it had itself made. These reactions were searched, unless a note says otherwise: the sort that is fastest on the clean face and up to two others, at the roomiest places that the layer leaves, and the likeliest of a few sorts of attack on the inhibitor. For each, the precursor was lowered into the layer from up to 40 starts, held with its bonds half made, and annealed. The lowest structures were climbed to saddles, or scanned along those bonds. Where the top was low, the precursor was also drawn back out by stages, to look for a higher point on its way in. DFT then converged the best path's top and its products, but didn't follow the path between them. A saddle has a negative curvature in DFT along the reacting bonds, and may have soft unstable motions besides. Where none was reached, the top is a structure that springs held, without the springs' energy, which can lie above or below the true saddle. Where the way in has a top too, the values are for the one whose free energy at 500 K is estimated to be higher, and each rate takes whichever is higher by its own method and temperature. A second learned potential also annealed some of the best structures, and its structure is used where DFT found that clearly lower. A lower pose or path, or another reaction altogether, may exist.", "states": "All of these are r²SCAN+rVV10's, unless a key names another method. An atom's number is its place in the cell, and a bonded neighbour is any atom within about 1.3 times the sum of the covalent radii, which at a saddle can be a mere contact. Energies count from the surface before the step, with any arriving gas far away. The dipole is the whole cell's, and is positive where its positive end is on top. The room above a site is the mean distance to the inhibitors' nearest heavy atom from points 1.5, 3 and 4.5 Å above it, each counted up to 6 Å.", "rates": "Rates are by transition-state theory, from each named method's energies on r²SCAN+rVV10's structures, with a value for each temperature. The spread is the range of the methods' logarithms. rev-vdW-DF2 and optB88-vdW are close kin, so their agreement shows little. Gases are ideal, with their translation, rigid rotation, symmetry number and spin. Estimated vibrations come from a rule of ours, which turns a gas's rigid motions into soft vibrations and is fitted to calculated ones, so their prefactors are only typical ones. On 919 calculated states, most of them outside that fit, it misses the free energy's thermal part by 12% on average (about 13-fold in a rate at 280 °C), and by far more with bulky ligands, so it's shifted to match a like calculated state where there is one. For a bulky precursor that is bonded or reacting on an insulator's layer, that shift instead comes from fits of ours to how tightly its structure is held, made on about 4,000 calculated states. With each face left out in turn, they miss those states' thermal part by 5% on average (about threefold in a rate at 250 °C). They're less sure in the most crowded states, and at a top that is no saddle. On a conductor's layer the same fits are used, and are less sure, since they were made on insulators. They're corrected there by half of their mean miss on the clean face, for that precursor or else for others. Every site is taken to cover 0.2 nm², to match the calculated one, to ignore its neighbours and to trap each molecule that strikes it while it's empty. Desorption follows from that by detailed balance. “At once” marks a constant over kT/h, about 10¹³ s⁻¹, where this theory fails and no spread is given. A reaction's rate is how fast an unreacted site is converted for good, if that were its only reaction. A product can fall back until its by-product leaves, or until a further step uses it up, which is assumed to take a second. Only the time that a site spends unreacted is counted, so a rate can exceed that step's. The rate includes the wait for a molecule, so it can't exceed the collisions, and methods that all reach that limit may still differ on the barrier. Tunnelling, other conformers and a weakly bound molecule's free gliding are left out, so the spread isn't the whole error. These are single steps on an ideal face, and not rates of growth."}, "known_errors": ["This method's transition states missed our check against measurements: r²SCAN+rVV10 put 18 of 19, mostly of small molecules on silicon and metals, lower against the gas than experiments do, and was off by 0.38 eV on average (76% of their mean size, or 3.7 decades in a rate at 250 °C), and rev-vdW-DF2 by 0.30 eV (59%). A second check judged r²SCAN+rVV10's mean errors by pass marks that we fixed beforehand. Its measurements are mostly of small molecules, and its desorptions mostly of weakly bound ones, near 200 K. The 55 free-energy barriers to desorption from metals were 22% off, mostly too high, which passes, but is no better than guessing one value for all (rev-vdW-DF2 was 30% off, mostly too low, and misses). Without Au and Ag r²SCAN+rVV10's error is 32%, which would miss. The 31 on bare oxides and graphite were 18% off, which passes (rev-vdW-DF2 was 29% off, and misses). The 20 prefactors of desorption were 1.5 decades off, mostly too high, which only just passes, but is no better than guessing one value for all. The 16 free-energy barriers to a first reaction on metals were 26% off, mostly too low, which misses (rev-vdW-DF2 was 26% off, mostly too low, and misses). The 14 free-energy barriers to a layer's decomposition on metals were 51% off, mostly too high, which misses, and is no better than guessing one value for all (rev-vdW-DF2 was 50% off, and misses). The worst was four times too high, in a perfect layer that left its fragments no free site, and 3 more layers gave no value. The 10 chances that a precursor reacts at a collision were 4.2 decades off, too high in 8, which misses, and is no better than guessing one value for all (rev-vdW-DF2 was 4.0 decades off, too high in 8, and misses). About half of those references are our estimates from the dose that saturates a face, whereas the calculation is for its best site. The 12 chances that H₂ or CH₄ reacts at a collision with a metal were 1.6 decades off, too high in 12, which passes (rev-vdW-DF2 was 1.0 decades off, too high in 10, and passes). The 43 full layers' densities were 27% off, which misses. On metals the outcome was right for 42 of 43 molecules that react on heating, and 18 of 27 that leave whole, which misses. Another 5 of its slowest cases hadn't ended. No rate was checked for a precursor of Mo, Ru or Hf, on a native oxide, or for any precursor on a layer.", "The layer is one packing in a small periodic cell, on an ideal slab, and a missing molecule repeats in every cell. A real layer has a range of gaps, and boundaries and dirt, and can spread aside to make room. A co-reactant can also change it, as by hydrolysing a silane's remaining ligands. So these numbers don't say whether a real film grows. No barrier in a layer has been checked against a measurement.", "Forty cases on layers were searched again, from another seed and with twice the effort. In r²SCAN+rVV10, 76 bound states moved by 0.06 eV on average (5% of the binding), and three were lower by 0.2 to 0.9 eV. 126 reactions' tops moved by 0.15 eV (13% of their mean distance from the gas's level): 12 were lower by 0.2 to 1.3 eV, and 14 higher by 0.2 to 1.0. So the fastest rate at 250 °C moved over a hundredfold on 17 of 75 faces. Both searches share their potentials and their rules for sites, and can miss the same path.", "Outside the rates, energies are electronic ones, extrapolated to no smearing, with no zero-point, thermal or entropy terms and no spin–orbit coupling. They hold for this slab and coverage, and the slab's size wasn't varied for this case.", "These are calculated steps on ideal slabs, and no forecast of whether or where a film grows, even where the methods agree. A rule that we built on such steps called 22 of 50 published cases of selective deposition rightly (44%), where always saying “no selectivity” gets 25."], "on_the_full_layer": {"the_layer_alone": {"room_above_the_roomiest_site_Å": 3.0, "work_function_eV": 3.19, "dipole_e_Å": -0.67}, "binding": {"value": {"quantity": "adsorption energy of the whole precursor, which is negative where it binds", "eV": {"r²SCAN+rVV10": -0.85, "optB88-vdW": -1.05, "rev-vdW-DF2": -0.74}, "agreement": "The slab's 3 methods with dispersion agree on the sign, and span 0.31 eV, or 36% of r²SCAN+rVV10's value."}, "held_by": "no bond or hydrogen bond, going by distances", "shortest_distances_Å": {"its Ru to an inhibitor's H": 2.82}, "height_of_its_Ru_above_the_undisturbed_layer's_highest_heavy_atom_Å": 1.6, "bader_charge_of_the_bound_molecule_e": 0.02}, "reactions": [{"sort": "scission of its Ru–dmpd bond", "equation": "Ru(EtCp)(dmpd) → Ru(EtCp)* + dmpd*"}, {"sort": "scission of its Ru–EtCp bond", "equation": "Ru(EtCp)(dmpd) → Ru(dmpd)* + EtCp*"}], "not_searched": ["No attack on the inhibitor was searched, since none of the usual sorts suits it and this precursor.", "The clean face's reaction Ru(EtCp)(dmpd) → C₁₄H₁₉Ru* + H*, by C–H scission, on the face's metal atoms wasn't searched here.", "The clean face's reaction Ru(EtCp)(dmpd) → C₁₄H₁₉Ru* + H*, by C–H scission, with the H going to the face's N wasn't searched here."], "rates": {"celsius": [150, 250, 350], "gas_pressure_Pa": 10, "log10_collisions_with_a_site_per_second": [4.2, 4.1, 4.1], "the_whole_molecule": {"vibrations": "estimated", "entropy_of_adsorption_J_per_mol_K_at_250_C_and_1_bar": -210, "desorption": {"log10_prefactor_per_second_at_250_C": 18.9, "arrhenius_activation_energy_eV_at_250_C": {"r²SCAN+rVV10": 0.74, "rev-vdW-DF2": 0.63, "optB88-vdW": 0.93}, "log10_rate_constant_per_second": {"r²SCAN+rVV10": [10.0, 11.8, 12.9], "rev-vdW-DF2": [11.4, 12.8, "at once"], "optB88-vdW": [7.7, 9.9, 11.3], "spread": [3.7, 2.9, null]}}, "log10_share_of_sites_taken_if_it_did_not_react": {"r²SCAN+rVV10": [-5.9, -7.6, -8.8], "rev-vdW-DF2": [-7.2, -8.7, -9.7], "optB88-vdW": [-3.6, -5.8, -7.2], "spread": [3.6, 2.9, 2.5]}}, "reactions": [{"equation": "Ru(EtCp)(dmpd) → Ru(EtCp)* + dmpd*"}, {"equation": "Ru(EtCp)(dmpd) → Ru(dmpd)* + EtCp*"}]}}, "on_the_layer_with_one_molecule_missing": {"the_layer_alone": {"room_above_the_roomiest_site_Å": 3.6, "work_function_eV": 3.14, "dipole_e_Å": -0.61}, "binding": {"doubts": ["Some of these results are doubtful; see the notes after them."], "value": {"quantity": "adsorption energy of the whole precursor, which is negative where it binds", "eV": {"r²SCAN+rVV10": -1.0, "optB88-vdW": -1.18, "rev-vdW-DF2": -0.81}, "agreement": "The slab's 3 methods with dispersion agree on the sign, and span 0.37 eV, or 37% of r²SCAN+rVV10's value."}, "held_by": "no bond or hydrogen bond, going by distances", "shortest_distances_Å": {"its H to the face's Ti": 2.65}, "height_of_its_Ru_above_the_undisturbed_layer's_highest_heavy_atom_Å": 0.4, "bader_charge_of_the_bound_molecule_e": -0.02, "notes": ["optB88-vdW's values are less sure, since the program warned of the bound precursor (density in vacuum).", "rev-vdW-DF2's values are less sure, since the program warned of the bound precursor (density in vacuum)."], "notes_on_the_results": {"doubts": ["The program warned of the electronic state or energy of the bound precursor (density in vacuum)."]}}, "reactions": [{"sort": "scission of its Ru–dmpd bond", "equation": "Ru(EtCp)(dmpd) → Ru(EtCp)* + dmpd*", "outcome": "Its products didn't keep their bonds as DFT relaxed them."}, {"sort": "scission of its Ru–EtCp bond", "equation": "Ru(EtCp)(dmpd) → Ru(dmpd)* + EtCp*", "outcome": "Its products didn't keep their bonds as DFT relaxed them."}], "not_searched": ["No attack on the inhibitor was searched, since none of the usual sorts suits it and this precursor.", "The clean face's reaction Ru(EtCp)(dmpd) → C₁₄H₁₉Ru* + H*, by C–H scission, on the face's metal atoms wasn't searched here.", "The clean face's reaction Ru(EtCp)(dmpd) → C₁₄H₁₉Ru* + H*, by C–H scission, with the H going to the face's N wasn't searched here."], "rates": {"celsius": [150, 250, 350], "gas_pressure_Pa": 10, "log10_collisions_with_a_site_per_second": [4.2, 4.1, 4.1], "the_whole_molecule": {"vibrations": "estimated", "entropy_of_adsorption_J_per_mol_K_at_250_C_and_1_bar": -210, "desorption": {"log10_prefactor_per_second_at_250_C": 18.9, "arrhenius_activation_energy_eV_at_250_C": {"r²SCAN+rVV10": 0.89, "rev-vdW-DF2": 0.7, "optB88-vdW": 1.07}, "log10_rate_constant_per_second": {"r²SCAN+rVV10": [8.3, 10.4, 11.7], "rev-vdW-DF2": [10.5, 12.2, "at once"], "optB88-vdW": [6.1, 8.6, 10.2], "spread": [4.4, 3.6, null]}}, "log10_share_of_sites_taken_if_it_did_not_react": {"r²SCAN+rVV10": [-4.2, -6.2, -7.6], "rev-vdW-DF2": [-6.4, -8.0, -9.1], "optB88-vdW": [-2.0, -4.5, -6.1], "spread": [4.4, 3.5, 3.0]}}}, "notes_on_the_results": {"doubts": ["No reaction with lasting products was found, which doesn't show that there is none."]}}, "run_times": ["annealing of the layer with the learned potential PET-MAD and D3(BJ), 2 runs (220 to 235 atoms): 536 to 1,223 s each on 16 vCPUs (AMD EPYC, Intel Xeon).", "search for the precursor's poses on the layer with the learned potential PET-MAD and D3(BJ), 2 runs (255 to 270 atoms): 1,973 to 2,839 s each on 16 vCPUs (AMD EPYC).", "search for the precursor's reaction in the layer with the learned potential PET-MAD and D3(BJ), 4 runs (255 to 270 atoms): 4,380 to 7,504 s each on 16 vCPUs (AMD EPYC, Intel Xeon).", "r²SCAN+rVV10 relaxation of a molecule in the DFT code, with the learned potential PET-MAD choosing the steps (35 atoms): 41 s on 16 vCPUs (AMD EPYC).", "r²SCAN+rVV10 single point of a molecule in the DFT code, with a search for lower electronic states (35 atoms): 61 s on 16 vCPUs (AMD EPYC).", "r²SCAN+rVV10 relaxation, with the learned potential PET-MAD choosing the steps, 2 runs (270 atoms): 213 to 751 s each on 32 vCPUs (AMD EPYC, Intel Xeon).", "anneals by molecular dynamics, and relaxations with a learned potential, and not DFT, 2 runs (255 to 270 atoms): 175 to 199 s each on one shared H100.", "r²SCAN+rVV10 relaxation, with the learned potential PET-MAD choosing the steps, 8 runs (220 to 255 atoms): 79 to 2,051 s each on 16 vCPUs (AMD EPYC, Intel Xeon).", "r²SCAN+rVV10 single point, with a search for lower electronic states, 3 runs (220 to 255 atoms): 921 to 3,343 s each on 16 vCPUs (AMD EPYC, Intel Xeon).", "r²SCAN+rVV10 single point, with a search for lower electronic states, 3 runs (270 atoms): 739 to 1,305 s each on 32 vCPUs (AMD EPYC, Intel Xeon).", "r²SCAN+rVV10 held relaxation, with the learned potential PET-MAD choosing the steps, 2 runs (270 atoms): 264 to 1,357 s each on 32 vCPUs (AMD EPYC, Intel Xeon).", "rev-vdW-DF2 single point, with a search for lower electronic states, 3 runs (220 to 255 atoms): 365 to 1,540 s each on 16 vCPUs (AMD EPYC, Intel Xeon).", "optB88-vdW single point, with a search for lower electronic states, 3 runs (220 to 255 atoms): 697 to 1,218 s each on 16 vCPUs (AMD EPYC, Intel Xeon).", "rev-vdW-DF2 single point of a molecule in the DFT code, with a search for lower electronic states (35 atoms): 25 s on 16 vCPUs (Intel Xeon).", "optB88-vdW single point of a molecule in the DFT code, with a search for lower electronic states (35 atoms): 23 s on 16 vCPUs (AMD EPYC).", "rev-vdW-DF2 single point, with a search for lower electronic states, 3 runs (270 atoms): 478 to 512 s each on 32 vCPUs (AMD EPYC, Intel Xeon).", "optB88-vdW single point, with a search for lower electronic states, 3 runs (270 atoms): 505 to 1,159 s each on 32 vCPUs (AMD EPYC, Intel Xeon)."]}